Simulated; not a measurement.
{"material": "amorphous SiO₂", "defect": "Eu in place of Si", "method": "These results are calculated by density functional theory, in the hybrid HSE06 unless a key names another functional. The film is modelled by 6 periodic cells, with no surface, which were chosen from 12 for a low energy, a wide gap and few dangling bonds. First the learned potential PET-MAD-S 1.6 quenched them from the melt at about 80 K/ps, with springs to keep hot anions from pairing. r²SCAN then aged each by keeping whichever of over 100 local disturbances lowered it, and r²SCAN+rVV10 relaxed it to zero stress. Plain r²SCAN then relaxed its atoms once more. Each site is a random Si atom of a cell. The film only relaxes about the defect, and isn't melted or annealed with it, so an impurity that was there during growth may be bonded otherwise. Our plane-wave PAW DFT code relaxed each charge at fixed volume and spin, first in r²SCAN (500 eV) from distorted starts and from the neighbouring charges' structures, and then in HSE06 (450 eV) from the best of those, at the k-point (¼, ¼, ¼), with Γ too for the band edges. Spin–orbit coupling and zero-point motion are left out. Charged cells have Kumagai and Oba's correction, and vertical levels that of Gake et al., both in our own code, with the film's dielectric constants from perturbation theory in r²SCAN, at Γ in one to three of its cells.", "known_error": "In our tests, mostly on vacancies, H and main-group guests in oxides and nitrides, a site's thermodynamic level in HSE06 moved by 0.05 eV in VASP at the same structures (root mean square), by 0.2 in a cell four times as large, and by 0.2 with 60% more starts, which moved a mean of six sites by 0.1. Most hardly moved, and a few by 1 eV or more. Those starts moved HSE06's vertical levels by 0.4 eV, and formation energies in both HSE06 and r²SCAN by 0.2, apart from two sites in Si₃N₄. Where we compared them, HSE06's gaps of such cells lay from about 1.5 eV under measured ones (SiO₂ and AlN) to about 1 over (Nb₂O₅), so whether a level near an edge is in a real film's gap isn't settled.", "check_against_measurements": "In HSE06, eleven vertical levels in amorphous oxides were 0.9 eV from measured absorption, photoemission and detrapping energies (root mean square), which misses our bar of 0.6, though an absorption also has the attraction that these leave out. The error in a change was 1.2 eV, against 2.1 for predicting none. HSE06's thermodynamic levels in two silicate glasses failed against redox potentials in melts: under 80% of pairs were in order, and changes were worse than predicting none. A melt compensates each charge and these cells don't, and the errors follow the defect's charge, by about 1 eV for each unit.", "warnings": ["Where a relaxed state has an unpaired hole on the film's anions, its spin was only tried parallel to the 4f shell's.", "Some of these results are doubtful; see the notes after them."], "definitions": "A level is the Fermi level at which two relaxed charges are equal in energy, whatever barrier lies between them. A vertical level keeps the atoms of its first charge, and has no attraction between electron and hole. Each method's edges are its own highest filled and lowest empty levels of the same cell with nothing added. They can be tail states, and they and the film's own traps can lie on the miscoordinated atoms that a fast quench leaves. U is the level at which a charge gains an electron less that at which it loses one. It is given only at sites where every carrier is on or beside the defect, and the spin on the Eu changes in both steps with no bond between anions made or broken, so its mean needn't be the difference of the mean levels. A carrier counts as spread if under about half of it lies in a sphere of 15 atoms' volume. So small a cell can't hold a shallow, hydrogen-like state. A state with no unpaired electron is spin-restricted. Each method has its own state of each charge, which is the lowest that it found, except that one with a spread carrier has to be 0.7 eV lower to count, and one with a carrier trapped elsewhere 0.5 eV. Charges that weren't tried can be lower, as the film itself can trap further carriers. A bond is any contact within 0.45 Å of the covalent radii's sum that no third atom bridges at over 80°. Formation energies have the Fermi level at the method's own valence edge, and exchange atoms with distorted bcc Eu and Si. They leave out what the glass itself gained, where undoing the defect shows a gain. If the Eu held all the change, its formal valence would be the charge plus 4. An atom's spin or share is that in its Voronoi cell.", "charges_tried": ["0", "−1", "−2"], "site": "6 of 6", "place_angstrom": [6.65, 11.24, 4.6], "bonds_of_the_Si_that_was_there_in_r2scan": "O at 1.59, O at 1.62, O at 1.63, O at 1.65 Å", "the_host_cells_atoms_by_number_of_bonds_in_r2scan": {"O": {"2": 72}, "Si": {"4": 36}}, "structure_before_relaxing_made_from_the_r2scan_host": {"lattice_angstrom": [[11.895, -0.315, -0.535], [-0.315, 11.763, -0.245], [-0.535, -0.245, 11.568]], "positions_angstrom": {"O1": [7.01, 2.31, 7.44], "O2": [3.79, 7.68, 5.48], "O3": [6.27, 6.72, 5.61], "O4": [5.13, 6.77, 0.76], "O5": [3.93, 9.84, 2.13], "O6": [6.2, 2.15, 0.77], "O7": [4.77, 0.91, 2.58], "O8": [8.99, 0.63, 6.83], "O9": [10.83, 5.07, 5.82], "O10": [11.4, 1.51, 8.77], "O11": [4.18, 3.23, 3.4], "O12": [0.66, 2.2, 5.0], "O13": [10.05, 10.08, 6.47], "O14": [0.04, 6.63, 8.41], "O15": [2.13, 10.5, 0.28], "O16": [8.41, 5.44, 6.81], "O17": [2.08, 1.24, 6.97], "O18": [3.14, 10.77, 6.29], "O19": [2.69, 3.73, 0.5], "O20": [10.22, 3.77, 8.01], "O21": [8.09, 3.7, -0.16], "O22": [11.34, 9.87, 0.41], "O23": [8.19, 1.07, -0.55], "O24": [7.39, 6.51, 1.95], "O25": [7.14, 1.1, 5.07], "O26": [2.71, 5.65, 10.67], "O27": [1.07, 5.8, 0.58], "O28": [11.13, 7.71, 5.82], "O29": [10.66, 0.18, 4.89], "O30": [2.34, 1.82, 2.39], "O31": [4.39, 5.68, 4.0], "O32": [10.57, 6.44, 10.13], "O33": [2.72, 7.92, 7.86], "O34": [10.15, 0.17, 10.63], "O35": [3.76, 1.35, 0.21], "O36": [8.92, 3.07, 5.81], "O37": [5.31, 3.92, 5.64], "O38": [3.78, 5.61, 7.1], "O39": [8.96, 4.37, 2.26], "O40": [5.44, 11.28, 0.52], "O41": [9.53, -0.34, 1.28], "O42": [0.64, 4.11, 9.96], "O43": [2.88, 8.02, 0.55], "O44": [6.59, 4.36, 3.34], "O45": [10.07, 8.13, 8.19], "O46": [5.7, 10.63, 5.77], "O47": [10.46, 4.79, 0.2], "O48": [4.04, 7.93, 10.1], "O49": [5.84, 2.22, 9.77], "O50": [2.49, 10.02, 9.41], "O51": [0.55, 3.34, 7.46], "O52": [8.44, 6.0, 4.28], "O53": [2.68, 3.6, 5.96], "O54": [6.37, 9.0, 1.28], "O55": [4.45, 3.1, 7.88], "O56": [3.46, 1.0, 4.77], "O57": [0.42, 8.62, 10.13], "O58": [10.0, 2.28, 0.91], "O59": [5.52, 7.82, 3.32], "O60": [1.1, 1.72, 0.12], "O61": [11.25, 7.17, 1.14], "O62": [8.12, 10.59, 4.76], "O63": [6.15, 10.86, 3.13], "O64": [8.51, 7.96, 6.07], "O65": [1.36, 9.08, 2.39], "O66": [5.13, 0.51, 7.88], "O67": [4.7, 9.65, 8.07], "O68": [0.16, 11.23, 9.79], "O69": [-0.16, 0.5, 3.05], "O70": [0.94, 11.39, 4.85], "O71": [10.65, 9.41, 2.6], "O72": [1.41, 6.48, 6.14], "Si73": [6.69, 2.12, 11.11], "Si74": [2.58, 0.16, 5.86], "Si75": [11.22, 7.31, 8.96], "Si76": [-0.22, 8.99, 2.05], "Si77": [2.59, 9.38, 1.37], "Si78": [11.45, 6.03, 0.0], "Si79": [4.05, 4.07, 6.67], "Si80": [5.48, 10.26, 1.8], "Si81": [9.93, 8.48, 6.62], "Si82": [5.12, 0.99, 1.01], "Si83": [1.14, 10.05, 10.3], "Si84": [9.39, 3.79, 0.82], "Si85": [8.01, 1.81, 6.27], "Si86": [10.57, 10.74, 1.59], "Si87": [7.88, 6.53, 5.71], "Si88": [9.61, 0.86, 0.18], "Si89": [4.62, 10.83, 6.95], "Si90": [1.51, 4.69, 11.2], "Si91": [9.32, 11.23, 5.64], "Si92": [5.01, 7.03, 4.63], "Si93": [6.11, 7.49, 1.82], "Si94": [2.91, 6.91, 6.63], "Si95": [7.85, 5.31, 2.94], "Si96": [2.47, 2.16, 0.8], "Si97": [-0.25, 3.35, 8.85], "Si98": [0.13, 0.71, 4.62], "Si99": [1.46, 2.62, 6.36], "Si100": [9.59, 4.33, 6.61], "Si101": [5.17, 4.27, 4.07], "Si102": [5.61, 2.02, 8.21], "Si103": [-0.3, 0.79, 10.53], "Si104": [3.52, 8.88, 8.88], "Si105": [3.64, 1.73, 3.36], "Si106": [3.45, 6.96, 11.27], "Si107": [-0.07, 6.61, 6.78], "Eu108": [6.65, 11.24, 4.6]}}, "gap_in_hse06_ev": 7.48, "gap_in_r2scan_ev": 6.37, "levels": [{"charges": "0/−1", "above_valence_edge_in_hse06_ev": 2.51, "below_conduction_edge_in_hse06_ev": 4.98, "above_valence_edge_in_r2scan_ev": 1.72, "notes_on_hse06": ["Here a carrier lies mainly on the film's atoms beyond the defect's first neighbours at charge 0, in a trap that the film has anyway or that the defect made."]}, {"charges": "−1/−2", "above_valence_edge_in_hse06_ev": 6.3, "below_conduction_edge_in_hse06_ev": 1.18, "above_valence_edge_in_r2scan_ev": 5.24}], "vertical_levels": [{"from_charge": "−1", "to_charge": "−2", "above_valence_edge_in_hse06_ev": 7.53, "below_conduction_edge_in_hse06_ev": -0.05, "notes_on_hse06": ["Here it lies within the conduction band."]}, {"from_charge": "−2", "to_charge": "−1", "above_valence_edge_in_hse06_ev": 4.99, "below_conduction_edge_in_hse06_ev": 2.49}], "states_in_hse06": [{"charge": "0", "unpaired_electrons": 7, "carriers": "some trapped elsewhere in the film", "lowest_of_the_charges_tried_at_fermi_levels": "below 2.51 eV", "formation_energy_in_r2scan_ev": 3.23, "bonds_of_the_added_Eu": "O at 2.06, O at 2.15, O at 2.16, O at 2.44, O at 2.77 Å", "atoms_with_most_spin": [{"atom": "Eu108", "spin": 6.01}, {"atom": "O22", "spin": 0.89, "from_the_added_atom_angstrom": 6.4, "bonds": "Si at 1.66 Å"}], "other_minima": [{"uncorrected_energy_over_this_in_hse06_ev": 0.69, "unpaired_electrons": 7, "carriers": "on or beside the defect"}, {"uncorrected_energy_over_this_in_hse06_ev": 0.86, "unpaired_electrons": 7, "carriers": "on or beside the defect"}, {"uncorrected_energy_over_this_in_hse06_ev": 1.01, "unpaired_electrons": 7, "carriers": "on or beside the defect"}], "unpaired_electrons_tried_in_either_method": [7], "starts": {"HSE06": 4, "r²SCAN": 13}, "largest_force_ev_per_angstrom": 0.013, "relaxed_positions_of_atoms_that_moved_over_0.15_angstrom": {"O1": [7.22, 2.44, 7.0], "O4": [4.85, 6.62, 0.84], "O5": [3.77, 9.72, 2.0], "O6": [5.7, 1.94, -0.25], "O7": [4.93, 1.13, 2.12], "O8": [9.02, 0.65, 6.32], "O9": [11.07, 5.2, 5.79], "O10": [11.05, 1.51, 9.0], "O12": [1.1, 2.22, 5.04], "O13": [9.87, 10.09, 6.6], "O15": [1.87, 10.45, 0.35], "O16": [8.57, 5.48, 6.63], "O17": [2.61, 1.24, 6.88], "O18": [3.66, 10.83, 6.28], "O19": [2.61, 3.61, 0.54], "O20": [10.33, 3.8, 7.89], "O21": [7.85, 3.48, 0.24], "O22": [11.02, 9.32, 0.01], "O23": [8.05, 0.88, -0.12], "O24": [7.29, 6.44, 1.78], "O25": [7.41, 1.53, 4.53], "O26": [2.55, 5.56, 10.69], "O27": [0.89, 5.57, 0.6], "O28": [11.2, 7.85, 5.91], "O29": [11.56, 0.15, 5.63], "O30": [2.43, 1.7, 2.45], "O33": [2.92, 8.13, 7.82], "O34": [9.96, 0.01, 10.89], "O35": [3.32, 1.14, 0.04], "O36": [9.3, 3.19, 5.56], "O38": [3.99, 5.8, 7.19], "O40": [5.0, 11.08, 0.11], "O41": [9.47, -0.38, 1.7], "O42": [0.64, 3.95, 9.94], "O43": [2.59, 7.91, 0.54], "O45": [9.9, 7.99, 8.19], "O46": [6.22, 10.47, 6.38], "O47": [10.26, 4.61, 0.08], "O48": [3.83, 7.92, 10.22], "O49": [6.86, 2.31, 9.46], "O50": [2.27, 10.01, 9.48], "O51": [0.59, 2.88, 7.58], "O52": [8.46, 6.17, 4.11], "O53": [2.77, 3.77, 6.39], "O54": [6.11, 8.81, 0.92], "O55": [4.9, 3.32, 8.02], "O56": [4.02, 0.91, 4.59], "O57": [0.14, 8.7, 10.19], "O58": [9.95, 2.19, 1.12], "O60": [0.79, 1.76, 0.37], "O61": [11.11, 6.92, 1.19], "O62": [9.24, 10.83, 4.09], "O63": [6.11, 10.76, 2.56], "O64": [8.53, 8.02, 5.93], "O65": [1.1, 9.01, 2.35], "O66": [5.42, 0.69, 7.98], "O67": [4.7, 9.92, 8.55], "O68": [-0.01, 11.32, 9.91], "O69": [-0.26, 0.32, 3.56], "O70": [1.52, 11.4, 4.73], "O71": [10.46, 9.24, 2.43], "O72": [1.57, 6.66, 6.23], "Si73": [6.71, 1.97, 11.01], "Si74": [3.15, 0.18, 5.77], "Si76": [-0.45, 8.8, 1.92], "Si77": [2.36, 9.28, 1.35], "Si78": [11.29, 5.84, -0.01], "Si79": [4.25, 4.23, 6.85], "Si80": [5.26, 10.11, 1.41], "Si82": [4.83, 0.85, 0.53], "Si83": [0.93, 10.1, 10.36], "Si84": [9.29, 3.67, 0.94], "Si85": [8.21, 2.02, 5.81], "Si86": [10.05, 10.79, 2.64], "Si88": [9.52, 0.73, 0.51], "Si89": [4.99, 10.89, 7.27], "Si90": [1.41, 4.54, 11.22], "Si91": [9.79, 11.33, 5.6], "Si93": [5.99, 7.4, 1.7], "Si94": [3.09, 7.06, 6.66], "Si96": [2.27, 2.06, 0.87], "Si97": [-0.3, 3.2, 8.88], "Si98": [0.61, 0.68, 4.87], "Si99": [1.74, 2.57, 6.51], "Si100": [9.81, 4.42, 6.47], "Si102": [6.06, 2.17, 8.08], "Si103": [-0.55, 0.79, 10.74], "Si104": [3.47, 9.01, 9.05], "Si105": [3.88, 1.71, 3.19], "Si106": [3.23, 6.89, 11.32], "Si107": [0.07, 6.77, 6.84], "Eu108": [6.85, 11.17, 4.44]}}, {"charge": "−1", "unpaired_electrons": 6, "carriers": "on or beside the defect", "lowest_of_the_charges_tried_at_fermi_levels": "above 2.51 eV and below 6.30 eV", "formation_energy_in_r2scan_ev": 4.95, "correction_included_in_hse06_ev": 0.15, "bonds_of_the_added_Eu": "O at 2.05, O at 2.16, O at 2.20, O at 2.34, O at 2.73 Å", "atoms_with_most_spin": [{"atom": "Eu108", "spin": 6.01}], "unpaired_electrons_tried_in_either_method": [6], "starts": {"HSE06": 1, "r²SCAN": 17}, "largest_force_ev_per_angstrom": 0.013, "relaxed_positions_of_atoms_that_moved_over_0.15_angstrom": {"O1": [7.28, 2.42, 6.97], "O2": [3.93, 7.76, 5.49], "O4": [4.85, 6.67, 0.86], "O5": [3.76, 9.69, 1.97], "O6": [5.71, 1.96, -0.31], "O7": [4.94, 1.24, 2.09], "O8": [9.1, 0.63, 6.24], "O9": [11.1, 5.18, 5.78], "O10": [11.06, 1.52, 9.02], "O12": [1.16, 2.2, 5.01], "O15": [1.82, 10.43, 0.39], "O16": [8.6, 5.47, 6.62], "O17": [2.64, 1.21, 6.87], "O18": [3.71, 10.81, 6.21], "O19": [2.55, 3.66, 0.56], "O20": [10.34, 3.78, 7.86], "O21": [7.87, 3.51, 0.16], "O22": [10.93, 9.85, 0.91], "O23": [8.04, 0.89, -0.07], "O24": [7.28, 6.47, 1.78], "O25": [7.42, 1.52, 4.51], "O26": [2.57, 5.57, 10.69], "O27": [0.87, 5.66, 0.54], "O28": [11.24, 7.82, 5.89], "O29": [11.64, 0.14, 5.58], "O33": [2.9, 8.12, 7.85], "O34": [9.93, 0.02, 10.9], "O35": [3.31, 1.19, 0.03], "O36": [9.32, 3.19, 5.51], "O38": [4.01, 5.78, 7.21], "O40": [4.98, 11.12, 0.11], "O41": [9.42, -0.33, 1.78], "O43": [2.57, 7.93, 0.48], "O45": [9.91, 8.03, 8.13], "O46": [6.27, 10.44, 6.3], "O47": [10.26, 4.71, 0.11], "O48": [3.87, 7.93, 10.21], "O49": [6.91, 2.24, 9.43], "O50": [2.3, 10.01, 9.53], "O51": [0.62, 2.84, 7.58], "O52": [8.45, 6.14, 4.1], "O53": [2.79, 3.74, 6.42], "O54": [6.14, 8.86, 0.95], "O55": [4.95, 3.29, 8.01], "O56": [4.05, 0.96, 4.57], "O57": [0.12, 8.72, 10.16], "O58": [9.96, 2.22, 1.07], "O60": [0.77, 1.78, 0.38], "O61": [11.08, 7.08, 1.13], "O62": [9.31, 10.86, 3.97], "O63": [6.01, 10.84, 2.58], "O64": [8.57, 8.02, 5.88], "O65": [1.2, 8.9, 2.45], "O66": [5.46, 0.66, 7.92], "O67": [4.71, 9.91, 8.48], "O68": [-0.01, 11.33, 9.94], "O69": [-0.17, 0.3, 3.47], "O70": [1.58, 11.39, 4.67], "O71": [10.66, 9.04, 3.06], "O72": [1.6, 6.62, 6.26], "Si73": [6.74, 1.96, 10.98], "Si74": [3.18, 0.18, 5.72], "Si76": [-0.43, 8.87, 2.25], "Si77": [2.34, 9.25, 1.37], "Si78": [11.27, 5.96, -0.02], "Si79": [4.27, 4.21, 6.86], "Si80": [5.24, 10.15, 1.41], "Si82": [4.83, 0.9, 0.51], "Si83": [0.93, 10.1, 10.39], "Si84": [9.3, 3.69, 0.9], "Si85": [8.25, 1.99, 5.76], "Si86": [10.27, 10.58, 2.37], "Si87": [7.97, 6.56, 5.57], "Si88": [9.52, 0.72, 0.57], "Si89": [5.03, 10.86, 7.18], "Si90": [1.39, 4.59, 11.21], "Si91": [9.86, 11.31, 5.44], "Si93": [5.99, 7.45, 1.72], "Si94": [3.11, 7.04, 6.7], "Si96": [2.25, 2.09, 0.87], "Si97": [-0.28, 3.19, 8.87], "Si98": [0.65, 0.65, 4.78], "Si99": [1.76, 2.52, 6.5], "Si100": [9.83, 4.4, 6.45], "Si102": [6.12, 2.13, 8.04], "Si103": [-0.57, 0.79, 10.77], "Si104": [3.48, 9.02, 9.05], "Si105": [3.89, 1.76, 3.17], "Si106": [3.24, 6.91, 11.31], "Si107": [0.09, 6.75, 6.84], "Eu108": [7.02, 11.13, 4.35]}}, {"charge": "−2", "unpaired_electrons": 7, "carriers": "on or beside the defect", "lowest_of_the_charges_tried_at_fermi_levels": "above 6.30 eV", "formation_energy_in_r2scan_ev": 10.2, "correction_included_in_hse06_ev": 1.13, "bonds_of_the_added_Eu": "O at 2.19, O at 2.36, O at 2.37, O at 2.48, O at 3.03 Å", "atoms_with_most_spin": [{"atom": "Eu108", "spin": 6.93}], "other_minima": [{"uncorrected_energy_over_this_in_hse06_ev": 0.19, "unpaired_electrons": 7}], "unpaired_electrons_tried_in_either_method": [7], "starts": {"HSE06": 2, "r²SCAN": 12}, "largest_force_ev_per_angstrom": 0.032, "relaxed_positions_of_atoms_that_moved_over_0.15_angstrom": {"O1": [7.38, 2.37, 6.93], "O2": [3.98, 7.77, 5.57], "O4": [4.82, 6.76, 0.96], "O5": [3.7, 9.55, 1.97], "O6": [5.7, 1.86, -0.49], "O7": [4.98, 1.45, 1.96], "O8": [9.36, 0.74, 6.24], "O9": [11.14, 5.2, 5.77], "O10": [11.09, 1.52, 9.04], "O11": [4.11, 3.38, 3.38], "O12": [1.25, 2.09, 5.0], "O14": [0.1, 6.75, 8.48], "O15": [1.76, 10.4, 0.43], "O16": [8.66, 5.48, 6.64], "O17": [2.76, 1.12, 6.84], "O18": [3.96, 10.82, 6.13], "O19": [2.52, 3.64, 0.57], "O20": [10.43, 3.75, 7.81], "O21": [7.8, 3.45, 0.18], "O22": [10.91, 9.79, 0.9], "O23": [8.02, 0.84, -0.05], "O24": [7.27, 6.53, 1.8], "O25": [7.54, 1.43, 4.46], "O26": [2.63, 5.54, 10.74], "O27": [0.82, 5.61, 0.45], "O28": [11.29, 7.85, 5.9], "O29": [11.83, -0.05, 5.57], "O30": [2.47, 1.68, 2.43], "O32": [10.36, 6.31, 10.03], "O33": [2.94, 8.07, 7.93], "O34": [9.91, 0.03, 10.9], "O35": [3.28, 1.19, -0.02], "O36": [9.35, 3.23, 5.45], "O38": [4.03, 5.73, 7.23], "O40": [4.87, 11.11, 0.16], "O41": [9.48, -0.35, 1.79], "O42": [0.74, 3.94, 9.85], "O43": [2.48, 7.88, 0.44], "O45": [9.88, 8.01, 8.09], "O46": [6.47, 10.29, 6.66], "O47": [10.21, 4.64, 0.04], "O48": [3.87, 7.95, 10.29], "O49": [7.04, 2.23, 9.41], "O50": [2.19, 9.93, 9.56], "O51": [0.68, 2.71, 7.56], "O52": [8.44, 6.08, 4.11], "O53": [2.84, 3.66, 6.46], "O54": [6.15, 8.95, 1.07], "O55": [5.07, 3.28, 7.99], "O56": [4.14, 1.03, 4.52], "O57": [-0.01, 8.71, 10.24], "O58": [9.92, 2.21, 1.08], "O59": [5.68, 7.91, 3.37], "O60": [0.75, 1.76, 0.41], "O61": [11.02, 7.0, 1.07], "O62": [9.46, 10.87, 3.94], "O63": [5.71, 11.0, 2.69], "O64": [8.61, 8.0, 5.81], "O65": [1.13, 8.79, 2.44], "O66": [5.53, 0.67, 7.95], "O67": [4.61, 9.99, 8.59], "O68": [-0.04, 11.31, 9.97], "O69": [-0.03, 0.17, 3.45], "O70": [1.78, 11.31, 4.62], "O71": [10.6, 8.94, 3.03], "O72": [1.63, 6.62, 6.29], "Si73": [6.74, 1.9, 10.94], "Si74": [3.37, 0.15, 5.67], "Si75": [11.03, 7.29, 8.95], "Si76": [-0.49, 8.79, 2.22], "Si77": [2.27, 9.18, 1.38], "Si78": [11.21, 5.89, -0.1], "Si79": [4.33, 4.16, 6.86], "Si80": [5.15, 10.2, 1.51], "Si82": [4.81, 0.91, 0.45], "Si83": [0.85, 10.06, 10.44], "Si84": [9.25, 3.66, 0.88], "Si85": [8.35, 1.94, 5.69], "Si86": [10.3, 10.54, 2.4], "Si87": [8.0, 6.54, 5.58], "Si88": [9.5, 0.69, 0.59], "Si89": [5.16, 10.84, 7.28], "Si90": [1.4, 4.56, 11.18], "Si91": [9.97, 11.31, 5.41], "Si94": [3.15, 7.02, 6.75], "Si96": [2.25, 2.07, 0.86], "Si97": [-0.22, 3.14, 8.83], "Si98": [0.79, 0.52, 4.76], "Si99": [1.84, 2.41, 6.49], "Si100": [9.88, 4.39, 6.42], "Si102": [6.24, 2.11, 8.01], "Si103": [-0.59, 0.79, 10.79], "Si104": [3.45, 9.02, 9.12], "Si105": [3.94, 1.81, 3.13], "Si106": [3.22, 6.91, 11.36], "Si107": [0.12, 6.77, 6.85], "Eu108": [7.04, 10.85, 4.43]}}], "notes_on_the_results": {"warnings": ["HSE06 often shares a hole between two O in silica, as at five of our six sites of Al there, where spin resonance finds it on one."]}}